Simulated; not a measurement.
{"formula": "VSe4Br", "space_group": "C2/c", "property": "Bader charges", "method": {"name": "r²SCAN+rVV10, with Bader's analysis of the density", "program": "our DFT code", "known_error": "In our tests on over 100 crystals, our DFT code's and VASP's mean charges of an element differed by 0.01 e in the median, and by about 0.3 e at most, in perchlorates, where our DFT code's match a calculation with all the electrons."}, "notes": ["Sites are numbered by element in the order of the structure's list, and are given only where an element's atoms differ by 0.05 e or more.", "A Bader charge is not an oxidation state: in a salt it's usually smaller, and in an alloy it also counts how the atoms share the space.", "Our own script averages the atoms' charges, and gives any maximum of the density on a bond between two like atoms of a non-metal or metalloid to those atoms."], "caution": "The crystal's structure or ground state is in some doubt; see the notes after the results.", "structure": {"cell": {"a": 8.211, "b": 12.36, "c": 6.084, "beta": 111.55}, "sites": [["V", "4e", 0, 0.0013, 0.25], ["Se", "8f", 0.0511, 0.1604, 0.5278], ["Se", "8f", 0.2327, 0.0788, 0.1143], ["Br", "4e", 0, 0.4114, 0.25]], "relaxed_in": "r²SCAN+rVV10", "starting_structure": "a calculated one from the Alexandria database"}, "values": {"mean_charges_e": {"V": 1.36, "Se": -0.22, "Br": -0.46}, "charges_of_unlike_sites_e": {"Se1": -0.27, "Se2": -0.17}, "mean_basin_volumes_Å3": {"V": 9.1, "Se": 25.8, "Br": 31.3}}, "ground_state": {"method": "r²SCAN+rVV10", "program": "our DFT code", "energy_above_hull_meV_per_atom": 70, "magnetic_order": "none"}, "notes_on_the_results": {"notes": ["The remaining notes are on the crystal's structure and ground state.", "In r²SCAN+rVV10, a gap as narrow as this crystal's is often half the real one, or less."]}, "run_times": {"this_property": ["Our DFT code, r²SCAN+rVV10 single point with Bader charges (12 atoms, 150 k-points): 24 s on 16 vCPUs (Intel Xeon)."]}}